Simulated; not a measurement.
{"formula": "RbNaF2", "space_group": "P4/nmm", "property": "electric field gradients and quadrupole couplings", "method": {"name": "r²SCAN", "program": "dft", "known_error": "In our tests on 74 crystals, 83 quadrupole couplings of various elements lay typically 10% from the measured ones, and within 25% four times in five, though small ones can be far off."}, "notes": ["The gradients are for atoms at rest. Vzz is the tensor's principal value of largest size. A coupling is the size of eQVzz/h, for the isotope's tabulated quadrupole moment Q (Stone, IAEA, INDC(NDS)-0833, 2021). A site's number counts its element's sites in the structure's order.", "The remaining notes are on the crystal's structure and ground state.", "The gap of a halide in r²SCAN is typically 25 to 35% too narrow, by our tests."], "values": {"sites": {"Rb": {"Vzz_1e21_V_per_m2": 0.072, "asymmetry": 0.0, "isotope": "87Rb", "quadrupole_coupling_size_MHz": 0.233, "highest_NQR_line_MHz": 0.117}, "Na": {"Vzz_1e21_V_per_m2": 0.59, "asymmetry": 0.0, "Vzz_axis": "along c (towards a neighbouring F)", "isotope": "23Na", "quadrupole_coupling_size_MHz": 1.48, "highest_NQR_line_MHz": 0.739}, "F1": {"Vzz_1e21_V_per_m2": 1.76, "asymmetry": 0.0}, "F2": {"Vzz_1e21_V_per_m2": -0.65, "asymmetry": 0.0}}}, "structure": {"origin_choice": 2, "cell": {"a": 4.169, "c": 8.23}, "sites": [["Rb", "2c", 0.25, 0.25, 0.3216], ["Na", "2c", 0.25, 0.25, 0.9151], ["F", "2a", 0.75, 0.25, 0], ["F", "2c", 0.25, 0.25, 0.6505]], "relaxed_in": "r²SCAN", "starting_structure": "a calculated one from the Alexandria database"}, "ground_state": {"method": "r²SCAN", "program": "dft", "energy_above_hull_meV_per_atom": 46, "magnetic_order": "none"}, "run_times": {"this_property": ["r²SCAN single point with electric field gradients (8 atoms, 294 k-points): 11 s on 4 vCPUs (Intel Xeon)."]}}